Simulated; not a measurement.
{"material": "R-3c Al₂O₃(01-12) on P4₂/mnm MoO₂(001)", "what": "A dielectric film's permittivity, and the inverse capacitance of its ideal interface, calculated in r²SCAN+rVV10", "check_against_measurements": "The interface capacitance from this method failed its check against measurements, so it is only an ideal, abrupt interface's and shouldn't be taken for a real device's. On six measured capacitors it did worse than guessing, being about 60 m²/F too low for two of amorphous Al₂O₃, for which sapphire stood in, and from 7 too low to 9 too high for the others. The permittivities were far better than guessing, but also missed the bars that were set beforehand: the static one through a few crystals with soft modes, and the electronic one narrowly.", "cell": {"method": "Both lattices are from r²SCAN+rVV10 in VASP, and the electrode is strained to fit the film. This is the pair's smallest fit, whose faces needn't be those that would grow. The learned potential PET-MAD, with D3's dispersion, relaxed 32 placings and chose the endings and how the two lie. r²SCAN+rVV10 in our DFT code then relaxed the stack to 0.01 eV/Å, within any symmetry that it nearly had, and with the electrode's last 3 Å held where that potential left it. The DFT runs have no spin. It wasn't searched for unstable modes, and nothing tests whether the two would react.", "film": {"bulk_lattice_lengths_A": [4.749, 4.749, 12.952], "atoms": 70, "thickness_between_outer_atoms_A": 22.9, "plane_at_the_interface_before_relaxing": "2 Al and 2 O"}, "electrode": {"bulk_lattice_lengths_A": [4.912, 4.912, 2.706], "atoms": 27, "thickness_between_outer_atoms_A": 10.9, "plane_at_the_interface_before_relaxing": "1 Mo and 2 O", "strain_in_the_plane": "+4.1% and −3.3%"}, "shortest_distance_across": "1.85 Å, from the electrode's O to the film's Al"}, "definitions": "The permittivity is along the film's normal. For a film of thickness t, 1/C per area is t/(ε ε₀) plus this one interface's inverse capacitance, and a capacitor's other interface adds its own. t counts from where the film would begin if all its atoms had the density of its middle, and each Å by which that plane is moved into the film adds 11.29/ε m²/F. A negative value only means that the film acts thinner than t. The added oxide thickness is the same quantity in Å of SiO₂. The electrode's imperfect screening is included. A small part of that, the Fermi level's rise within its bands, was worked out from its levels outside the program. Here t counts from 0.78 Å above the electrode's highest atom. Our DFT code's own output counts t from the input's dielectric_boundary, midway between the two sides, and lacks that small part, so it prints another value.", "with_relaxed_ions": {"method": "r²SCAN+rVV10, on 6×5 k-points with 0.15 eV of Gaussian smearing. A charged sheet over the film draws in 3×10¹² electrons per cm², and the values come from a straight line through the potential's change in the film. The ions relax in its field, at 0 K, with the film free along its normal and in shear but clamped in its plane. Constant forces cancel those that the first relaxation left.", "program": "Our DFT code (PAW, 500 eV)", "known_error": "The permittivity was a median of 4% from measurements at room temperature, on 39 crystals, but four of the five measured above 30 came out 18 to 110% too high. The inverse capacitance failed its check, and in trials on about 40 stacks a thicker film, a tighter relaxation or an electrode's finer k-mesh moved it by up to 0.8 m²/F, but for one that then fell into another structure.", "errors_from_the_lines_bend_and_any_leak_alone": {"permittivity": 0.01, "inverse_capacitance_m2_per_F": 0.02}, "static_permittivity": 9.9, "inverse_interface_capacitance_m2_per_F": 1.5, "added_oxide_thickness_A": 0.5}, "with_frozen_ions": {"method": "r²SCAN+rVV10, on 6×5 k-points with 0.15 eV of Gaussian smearing. A charged sheet over the film draws in 3×10¹² electrons per cm², and the values come from a straight line through the potential's change in the film. The ions are frozen.", "program": "Our DFT code (PAW, 500 eV)", "known_error": "The permittivity was 5% too high on average, against 36 measured crystals. This inverse capacitance wasn't compared with measurements. A k-mesh twice as fine moved it by up to 0.3 m²/F on ten electrodes. VASP repeated it within 0.5 on five of the six stacks that had a value in both codes.", "errors_from_the_lines_bend_and_any_leak_alone": {"permittivity": 0.0001, "inverse_capacitance_m2_per_F": 0.002}, "electronic_permittivity": 3.11, "inverse_interface_capacitance_m2_per_F": 2.7, "added_oxide_thickness_A": 0.9}, "bulk_crystal": {"method": "The dielectric response of the film's bulk crystal in r²SCAN+rVV10, along the film's normal, at 0 K and in a fixed cell", "program": "our DFT code", "known_error": "Against measurements, the electronic value was 5% too high on average (41 crystals). The static one was a median of 5% off (43), but up to 60% too high where a mode is soft, and over three times too high in rutile.", "pressure_at_this_lattice_GPa": 0.8, "static_permittivity": 9.78, "electronic_permittivity": 3.11}, "structure": {"about": "As relaxed above. The first 70 atoms are the film's.", "cell_in_the_plane_A": [[4.749, 0.0], [0.0, 5.115]], "symbols": "O O Al Al O O Al Al O O O O Al Al O O Al Al O O O O Al Al O O Al Al O O O O Al Al O O Al Al O O O O Al Al O O Al Al O O O O Al Al O O Al Al O O O O Al Al O O Al Al O O Mo O O Mo O O Mo O O Mo O O Mo O O Mo O O Mo O O Mo O O Mo O O", "positions_A": "3.15 1.70 41.26; 4.00 4.26 41.26; 4.63 0.81 40.86; 2.52 3.37 40.86; 1.46 4.84 40.35; 0.94 2.28 40.35; 2.37 1.16 39.58; 0.03 3.72 39.58; 4.03 0.43 39.13; 3.12 2.98 39.13; 0.75 3.80 37.86; 1.66 1.25 37.86; 2.39 3.04 37.46; 4.77 0.48 37.46; 3.84 1.92 36.75; 3.31 4.48 36.75; 4.76 3.36 36.06; 2.39 0.80 36.06; 1.66 2.59 35.70; 0.75 0.03 35.70; 3.12 0.89 34.35; 4.04 3.45 34.35; 4.76 0.12 34.00; 2.39 2.68 34.00; 1.47 4.12 33.29; 0.93 1.57 33.29; 2.39 0.45 32.58; 0.01 3.01 32.58; 4.04 4.80 32.22; 3.12 2.24 32.22; 0.74 3.09 30.87; 1.66 0.54 30.87; 2.39 2.33 30.52; 4.76 4.88 30.52; 3.84 1.21 29.81; 3.31 3.77 29.81; 0.01 2.66 29.10; 2.39 0.10 29.10; 1.66 1.89 28.74; 0.74 4.44 28.74; 3.12 0.18 27.40; 4.04 2.74 27.40; 4.76 4.53 27.04; 2.39 1.97 27.04; 1.47 3.42 26.33; 0.93 0.86 26.33; 2.39 4.86 25.62; 0.01 2.30 25.62; 4.04 4.09 25.26; 3.12 1.53 25.27; 0.74 2.39 23.92; 1.66 4.95 23.92; 2.39 1.62 23.56; 4.76 4.18 23.56; 3.84 0.51 22.86; 3.31 3.07 22.85; 0.02 1.95 22.16; 2.39 4.51 22.13; 1.66 1.18 21.78; 0.74 3.74 21.78; 3.11 4.60 20.43; 4.05 2.02 20.47; 4.74 3.79 20.08; 2.40 1.30 20.09; 1.44 2.70 19.34; 0.92 0.11 19.35; 2.37 4.25 18.62; 0.03 1.54 18.71; 3.98 3.34 18.34; 3.05 0.90 18.34; 3.36 2.46 6.25; 2.14 3.85 6.00; 4.59 1.09 6.00; 0.99 5.02 7.36; 4.49 3.52 7.39; 2.24 1.40 7.39; 3.36 2.46 8.69; 2.10 3.96 8.68; 4.62 0.96 8.68; 0.98 5.02 9.90; 4.45 3.53 10.05; 2.27 1.39 10.05; 3.35 2.46 11.37; 2.03 3.96 11.41; 4.70 0.96 11.41; 0.99 5.02 12.91; 4.38 3.54 12.80; 2.34 1.38 12.79; 3.37 2.47 14.21; 2.00 3.86 14.16; 4.73 1.06 14.15; 0.97 5.00 15.43; 4.33 3.68 15.52; 2.41 1.21 15.46; 3.34 2.39 16.64; 1.98 3.85 16.85; 0.21 1.30 16.84"}, "run_times": ["structure search with the learned potential PET-MAD and D3 (97 atoms): 250 s on 16 vCPUs (AMD EPYC).", "r²SCAN+rVV10 relaxation of the stack in our DFT code (97 atoms): 317 s on 16 vCPUs (AMD EPYC).", "r²SCAN+rVV10 gating of the stack with frozen ions in our DFT code (97 atoms): 334 s on 16 vCPUs (AMD EPYC).", "r²SCAN+rVV10 gating of the stack with relaxed ions in our DFT code (97 atoms): 1,349 s on 16 vCPUs (AMD EPYC).", "r²SCAN+rVV10 dielectric response of the bulk crystal in our DFT code (10 atoms): 32 s on 16 vCPUs (AMD EPYC)."]}